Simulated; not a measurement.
{"formula": "C15H16N2O2", "space_group": "P-1", "property": "refractive index and optical absorption", "method": {"name": "r²SCAN+rVV10 by independent particles, moved to HSE06's gap, without excitons, local fields, phonons or spin–orbit coupling", "program": "dft", "known_error": "In our tests on three crystals of molecules or rare-gas atoms the refractive index was 6 to 9% too high, partly because their relaxed cells are denser than the measured ones."}, "notes": ["Local fields, which are strong in a molecule or a molecular ion, would lower the index most along its bonds, and can halve the birefringence, though they hardly changed a carbonate's.", "The onsets rest on HSE06's gap, which is too narrow in such crystals, and leave out excitons, which lower a real edge and so take back much of that error, or reverse it. In our two tests, that gap lay 0.3 and 0.4 eV above the measured edge of absorption.", "Coordinates of k are in the reciprocal axes of the conventional cell.", "The remaining notes are on the crystal's structure and ground state.", "In a crystal of molecules, the gap in r²SCAN+rVV10 was typically 35 to 45% narrower than by G₀W₀ in our tests."], "values": {"refractive_index_at_long_wavelengths": 1.73, "electronic_permittivity": 3.0, "refractive_index_at_589_nm": 1.77, "refractive_index_at_589_nm_by_polarisation": {"at 48° from b": 1.66, "at 24° from c": 1.71, "at 22° from a": 1.93}, "birefringence_at_long_wavelengths": 0.241, "birefringence_at_589_nm": 0.274, "abbe_number": 23, "onset_of_direct_absorption_at_1_per_μm_eV": 3.97, "onset_above_band_gap_eV": 0.0, "onset_of_direct_absorption_at_10_per_μm_eV": 3.98, "direct_absorption_at_589_nm_per_μm": 0, "efficiency_of_an_ideal_solar_cell_0.5_μm_thick_by_direct_absorption_percent": 0.0}, "structure": {"cell": {"a": 8.503, "b": 8.923, "c": 9.106, "alpha": 75.14, "beta": 87.86, "gamma": 72.88}, "sites": [["C", "2i", -0.0002, 0.3842, 0.2702], ["C", "2i", 0.0116, 0.2534, 0.0714], ["C", "2i", 0.0678, 0.7004, 0.8017], ["C", "2i", 0.1458, 0.2103, 0.6604], ["C", "2i", 0.1548, 0.2879, 0.0249], ["C", "2i", 0.1657, 0.0648, 0.7705], ["C", "2i", 0.2215, 0.3742, 0.1032], ["C", "2i", 0.2814, 0.8731, 0.4576], ["C", "2i", 0.2817, 0.2637, 0.613], ["C", "2i", 0.3216, 0.9741, 0.8349], ["C", "2i", 0.3616, 0.6693, 0.2941], ["C", "2i", 0.3971, 0.7211, 0.5517], ["C", "2i", 0.4164, 0.7689, 0.3813], ["C", "2i", 0.4392, 0.1726, 0.6744], ["C", "2i", 0.4573, 0.0283, 0.7867], ["H", "2i", 0.0421, 0.808, 0.9925], ["H", "2i", 0.0551, 0.5716, 0.6341], ["H", "2i", 0.023, 0.2808, 0.6139], ["H", "2i", 0.0587, 0.0241, 0.8054], ["H", "2i", 0.1797, 0.7287, 0.7623], ["H", "2i", 0.1564, 0.8742, 0.4372], ["H", "2i", 0.1849, 0.4965, 0.2732], ["H", "2i", 0.2176, 0.2543, 0.9273], ["H", "2i", 0.268, 0.377, 0.5272], ["H", "2i", 0.2971, 0.9872, 0.4649], ["H", "2i", 0.3385, 0.8619, 0.9231], ["H", "2i", 0.3535, 0.6163, 0.5947], ["H", "2i", 0.391, 0.4945, 0.1115], ["H", "2i", 0.417, 0.383, 0.9717], ["H", "2i", 0.4209, 0.042, 0.1635], ["H", "2i", 0.49, 0.733, 0.6225], ["O", "2i", 0.2436, 0.6144, 0.346], ["O", "2i", 0.4354, 0.6454, 0.1759], ["N", "2i", 0.1399, 0.4205, 0.2226], ["N", "2i", 0.3597, 0.4122, 0.0651]], "relaxed_in": "r²SCAN+rVV10", "starting_structure": "a measured one from the Crystallography Open Database"}, "ground_state": {"method": "r²SCAN+rVV10", "program": "dft", "energy_above_hull_meV_per_atom": 168, "magnetic_order": "none"}, "notes_on_the_results": {"notes": ["Every transition is moved up by 0.83 eV, which makes the least direct gap 3.97 eV, as in HSE06. That is also its band gap.", "The transition across r²SCAN+rVV10's least direct gap, at the zone-boundary point k = (0.5, 0, −0.5), is weak: its Kane energy 2|p|²/m is 0.41 eV, as a mean over polarisations. The first transition at that point whose mean Kane energy is 1 eV or more lies 1.17 eV higher. But absorption is strong just above that gap, so the transition across the least direct gap doesn't describe the edge.", "Some polarisation reaches 1 per μm at 3.97 eV, and at 4.61 eV all of them do, a spread of 0.64 eV. The first polarisation lies at 42° from c and the last at 50° from a, 88° apart. In between, the strongest absorption falls back to 0.81 per μm, at 4.45 eV.", "Up to 11 eV, the mean ε₂, smoothed by 0.1 eV, has peaks of 1.4 at 4.7 eV, 4.2 at 5.9 eV and 2.5 at 7.6 eV."]}, "run_times": {"this_property": ["HSE06 single point with band energies (70 atoms, 12 k-points, bands at 6 k-points): 17 s on 32 vCPUs (AMD EPYC).", "r²SCAN+rVV10 single point with independent-particle optics (70 atoms, 36 k-points, 259 bands, k·p interpolation between the k-points): 66 s on 16 vCPUs (Intel Xeon).", "r²SCAN+rVV10 single point with independent-particle optics (70 atoms, 36 k-points, 1 k-point for the optics, 96 empty bands): 33 s on 16 vCPUs (AMD EPYC).", "Together these used 35 vCPU-minutes."]}}